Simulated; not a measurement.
{"material": "amorphous SiO₂/largely crystalline HfO₂ with an oxide layer of 75% Lu and 25% W", "family": "dipole layers between amorphous silica and largely crystalline hafnia", "design": {"dopant": "W", "codopant": "Lu", "share": 75}, "added_cations_1e14_per_cm2": {"Lu": 5.44, "W": 1.81}, "method": "Learned potentials made this structure. NEP89 quenched the two films, and PET-MAD relaxed them, and then, with every mass set to 25 u, melted the middle of the stack at 5000 K, held it at 3200 K for 4.5 ps, cooled it to 1400 K in 9 ps and then to 100 K, and relaxed it. r²SCAN at 500 eV (PAW, Γ point, dipole correction) then relaxed it for up to 12 steps, towards 0.12 eV/Å. Atoms tagged 0 stayed where the potentials put them, and those tagged 2 moved as one body. The undoped stacks' and crystalline oxides' values were calculated beforehand in the DFT code, with the same PAW files. A threshold shift is the vacuum step of a blank, which is the same stack with a layer of HfO₂, less this stack's.", "check_against_measurements": "This method missed its check: for six elements, differences between mean shifts were 0.32 V off, where 0.25 was allowed and predicting no change gives 0.44. That supports a large change's direction, and not its size. The other quantities are unchecked. No measured shift was compared for Lu. No measured shift was compared for W.", "limits": "There is no silicon channel, gate metal or fixed charge, and the layer was put at the interface by hand. The potentials have no explicit long-range electrostatics. PET-MAD's energies favour large dipoles more than r²SCAN's do, so it probably exaggerates differences between layers. The slab's free faces can set its gap. The melt's height is fixed by an assumed volume for each oxide, which the added thickness mostly repeats.", "note": "This is one small glass. Its step scatters from glass to glass by 0.6 to 1.2 V, depending on the layer, so only the mean of many is a prediction. A state's shares are as the DFT code divides it among the atoms, and another division would give other shares.", "zero_of_the_shifts": "The blank only adds HfO₂ to HfO₂, which should shift nothing, yet its vacuum step lies 0.26 ± 0.05 V from that of the stack with no layer, for an unknown cause. So the zero of these shifts is unsure by about that much, and those from the blank were mostly more negative than the measured ones. This layer's mean shift is negative from the blank and positive from the stack with no layer, so the calculation doesn't show which way it moves a threshold.", "threshold_shift_of_all_cells_V": {"mean": -0.104, "standard_error": 0.07, "cells": 127, "mean_from_the_stack_with_no_layer": 0.164}, "r2SCAN": {"vacuum_step_hafnia_less_silica_eV": -1.408, "slab_gap_eV": 3.663, "highest_filled_state_shares": {"O": 0.95, "Si": 0.0, "Hf": 0.04, "W": 0.0, "Lu": 0.01}, "lowest_empty_state_shares": {"O": 0.4, "Si": 0.01, "Hf": 0.03, "W": 0.54, "Lu": 0.02}, "threshold_shift_V": -0.498, "largest_force_left_eV_per_angstrom": 0.072, "dopants": {"Lu": {"effective_coordination_number": 5.05, "oxygen_bond_angstrom": 2.21, "share_of_its_oxygens_on_Si": 0.43, "share_of_its_oxygens_on_Hf": 0.52}, "W": {"effective_coordination_number": 4.22, "oxygen_bond_angstrom": 1.81, "share_of_its_oxygens_on_Si": 0.11, "share_of_its_oxygens_on_Hf": 0.56}}, "Si_O_Si_bridges": 41, "oxygens_on_one_Si": 14, "O_O_bonds": 0}, "structure_from_the_learned_potentials": {"cell_angstrom": [10.5, 10.5, 30.0], "elements": "O O O O O Si O Si O O O O Si O Si O Si O Si O O O O Si O Si Si Si O Si O O O Si O Si Si O Si Si O O Si O O Si O Si O O O O O O O Si Si O O O O Si O O O O O O Si O O Si O Hf O O O O Hf Hf O O Hf O O Hf O O Hf O Hf O O O O O Hf O Hf O O O O O O O Hf O O O Hf Hf Hf O O Hf O Hf Hf O O O Hf Hf Hf O O O O O O Hf Hf Hf O O Hf O O O O O O Hf W O O O O Lu O Lu O O O O W Lu Lu O Lu O O O Lu O O", "tags": "00010111010101100110000000010110111000000010110111001100010111111011110112222121121122112121222212112222122121122112121222111122211211121111121211111111111111111111111", "positions_angstrom": [[1.98, 3.914, 8.12], [7.871, 2.614, 8.238], [5.545, 5.747, 6.742], [5.398, 8.018, 10.63], [4.013, 0.08, 6.162], [2.496, 2.099, 11.309], [5.188, 3.91, 11.181], [0.82, 4.362, 11.809], [9.98, 6.447, 5.36], [10.207, 5.593, 17.275], [4.756, 4.007, 8.51], [6.239, 1.53, 11.856], [0.583, 4.335, 8.85], [6.934, 9.994, 10.008], [3.88, 7.448, 10.717], [0.914, 9.46, 9.1], [7.845, 2.907, 6.623], [1.142, 2.766, 11.911], [2.314, 10.084, 9.593], [8.814, 4.104, 6.102], [8.344, 1.584, 5.788], [6.611, 7.559, 8.419], [1.002, 4.284, 5.706], [5.262, 9.753, 6.778], [1.362, 9.98, 6.586], [8.335, 0.04, 6.31], [10.143, 5.045, 6.201], [9.754, 4.078, 17.671], [5.351, 8.254, 6.154], [8.048, 6.832, 15.372], [7.232, 2.019, 15.178], [2.798, 0.661, 8.414], [8.235, 6.502, 11.659], [7.406, 0.537, 11.22], [5.135, 3.333, 13.829], [9.176, 7.733, 5.999], [5.084, 4.227, 6.94], [10.095, 8.07, 7.295], [2.203, 3.553, 6.532], [0.196, 9.522, 7.651], [6.27, 3.27, 6.372], [4.989, 9.603, 8.365], [5.177, 2.703, 12.304], [9.394, 0.018, 7.565], [8.324, 4.366, 18.494], [4.162, 4.308, 9.982], [2.123, 1.965, 6.227], [2.423, 6.524, 13.253], [8.517, 1.514, 10.535], [2.977, 3.216, 10.233], [6.756, 10.362, 6.649], [8.835, 9.25, 5.381], [3.547, 7.35, 12.323], [8.015, 10.087, 12.349], [10.26, 2.956, 9.022], [2.582, 0.539, 6.814], [6.294, 7.138, 6.872], [3.035, 8.674, 10.051], [7.734, 7.048, 6.191], [2.969, 9.124, 15.224], [8.342, 4.16, 10.35], [8.407, 4.918, 11.802], [9.214, 7.84, 14.772], [3.768, 5.927, 10.101], [2.159, 0.587, 10.845], [10.331, 5.324, 7.803], [2.031, 5.102, 12.596], [0.819, 4.993, 10.299], [8.732, 2.792, 9.58], [7.364, 4.194, 12.8], [3.7, 4.014, 6.124], [6.045, 8.811, 9.353], [7.252, 1.732, 19.028], [1.799, 7.344, 23.112], [5.297, 0.661, 24.64], [0.049, 0.975, 22.813], [5.296, 3.468, 24.578], [1.495, 7.949, 17.126], [8.8, 2.094, 23.107], [5.354, 0.753, 19.355], [9.253, 10.328, 20.555], [1.797, 0.662, 24.635], [1.874, 1.081, 19.224], [3.606, 10.1, 18.864], [5.301, 8.722, 24.586], [5.3, 7.346, 23.116], [5.426, 0.704, 17.094], [1.748, 7.602, 20.998], [3.55, 10.01, 24.211], [5.475, 2.242, 20.923], [0.051, 10.012, 24.209], [5.642, 4.72, 16.092], [3.549, 0.976, 22.82], [8.8, 5.909, 24.637], [5.294, 5.908, 24.64], [7.053, 8.754, 22.635], [8.778, 6.664, 18.611], [0.049, 6.228, 22.818], [7.166, 3.378, 20.147], [5.114, 7.455, 21.046], [1.798, 5.908, 24.633], [3.549, 6.229, 22.817], [1.795, 3.469, 24.572], [7.048, 6.229, 22.824], [2.135, 0.73, 17.128], [3.542, 3.498, 22.622], [0.046, 4.758, 24.202], [8.13, 10.302, 16.608], [0.049, 8.749, 22.632], [5.416, 4.504, 19.633], [0.322, 4.097, 20.6], [3.545, 4.758, 24.204], [5.298, 2.094, 23.111], [8.981, 3.069, 20.854], [1.714, 2.367, 20.869], [7.05, 10.012, 24.216], [10.488, 0.99, 18.159], [1.798, 2.093, 23.104], [6.786, 8.436, 20.544], [1.802, 8.72, 24.581], [8.798, 3.47, 24.576], [0.044, 3.5, 22.619], [3.775, 3.625, 20.431], [3.25, 8.889, 17.208], [8.689, 0.09, 18.734], [3.273, 5.094, 17.379], [7.047, 3.503, 22.625], [7.049, 0.979, 22.826], [8.801, 8.721, 24.589], [6.907, 6.832, 19.28], [0.462, 3.521, 18.656], [7.047, 4.759, 24.208], [6.929, 3.968, 14.717], [3.474, 8.68, 20.497], [8.701, 7.642, 21.001], [8.804, 0.662, 24.637], [10.474, 8.677, 20.561], [1.594, 9.991, 20.318], [2.262, 4.876, 20.244], [10.321, 5.916, 19.852], [4.846, 7.833, 16.628], [3.558, 8.752, 22.63], [5.183, 9.96, 20.828], [8.8, 7.348, 23.117], [6.669, 0.456, 15.853], [8.349, 5.265, 15.147], [3.721, 1.952, 12.337], [0.246, 0.381, 15.178], [3.374, 6.165, 14.53], [5.269, 6.061, 17.892], [9.757, 2.894, 16.521], [0.77, 8.625, 15.218], [6.846, 9.708, 18.976], [1.823, 2.825, 15.574], [7.712, 7.053, 16.914], [9.574, 8.569, 18.657], [0.724, 1.627, 16.318], [8.161, 8.113, 12.894], [3.624, 4.27, 15.492], [9.89, 4.616, 12.46], [4.72, 8.007, 14.562], [6.789, 7.236, 14.329], [5.986, 9.893, 14.62], [1.196, 7.47, 13.557], [1.737, 6.09, 18.425], [3.504, 7.468, 18.839], [3.665, 2.136, 19.092]]}, "structure_after_r2SCAN": {"cell_angstrom": [10.5, 10.5, 30.0], "elements": "O O O O O Si O Si O O O O Si O Si O Si O Si O O O O Si O Si Si Si O Si O O O Si O Si Si O Si Si O O Si O O Si O Si O O O O O O O Si Si O O O O Si O O O O O O Si O O Si O Hf O O O O Hf Hf O O Hf O O Hf O O Hf O Hf O O O O O Hf O Hf O O O O O O O Hf O O O Hf Hf Hf O O Hf O Hf Hf O O O Hf Hf Hf O O O O O O Hf Hf Hf O O Hf O O O O O O Hf W O O O O Lu O Lu O O O O W Lu Lu O Lu O O O Lu O O", "tags": "00010111010101100110000000010110111000000010110111001100010111111011110112222121121122112121222212112222122121122112121222111122211211121111121211111111111111111111111", "positions_angstrom": [[1.98, 3.914, 8.12], [7.871, 2.614, 8.238], [5.545, 5.747, 6.742], [5.421, 8.04, 10.611], [4.013, 0.08, 6.162], [2.554, 2.072, 11.315], [5.236, 3.861, 11.19], [0.897, 4.341, 11.801], [9.98, 6.447, 5.36], [10.584, 5.462, 17.273], [4.756, 4.007, 8.51], [6.299, 1.472, 11.859], [0.583, 4.335, 8.85], [6.974, 10.0, 9.97], [3.924, 7.431, 10.69], [0.914, 9.46, 9.1], [7.845, 2.907, 6.623], [1.2, 2.743, 11.907], [2.331, 10.064, 9.589], [8.814, 4.104, 6.102], [8.344, 1.584, 5.788], [6.611, 7.559, 8.419], [1.002, 4.284, 5.706], [5.262, 9.753, 6.778], [1.362, 9.98, 6.586], [8.335, 0.04, 6.31], [10.143, 5.045, 6.201], [10.128, 3.943, 17.654], [5.351, 8.254, 6.154], [8.336, 6.737, 15.364], [7.473, 1.977, 15.179], [2.798, 0.661, 8.414], [8.402, 6.546, 11.615], [7.469, 0.507, 11.198], [5.313, 3.237, 13.844], [9.176, 7.733, 5.999], [5.084, 4.227, 6.94], [10.095, 8.07, 7.295], [2.203, 3.553, 6.532], [0.196, 9.522, 7.651], [6.27, 3.27, 6.372], [4.989, 9.603, 8.365], [5.248, 2.651, 12.31], [9.394, 0.018, 7.565], [8.696, 4.221, 18.47], [4.206, 4.281, 9.999], [2.123, 1.965, 6.227], [2.584, 6.462, 13.242], [8.555, 1.516, 10.527], [3.026, 3.181, 10.229], [6.756, 10.362, 6.649], [8.835, 9.25, 5.381], [3.655, 7.319, 12.301], [8.127, 10.045, 12.291], [10.26, 2.956, 9.022], [2.582, 0.539, 6.814], [6.294, 7.138, 6.872], [3.033, 8.631, 10.028], [7.734, 7.048, 6.191], [3.276, 9.042, 15.211], [8.382, 4.182, 10.33], [8.503, 4.955, 11.767], [9.501, 7.79, 14.857], [3.822, 5.902, 10.099], [2.218, 0.553, 10.855], [10.331, 5.324, 7.803], [2.13, 5.064, 12.577], [0.867, 4.979, 10.295], [8.74, 2.798, 9.575], [7.422, 4.29, 12.755], [3.7, 4.014, 6.124], [6.068, 8.822, 9.341], [7.61, 1.608, 18.994], [2.163, 7.257, 23.098], [5.66, 0.574, 24.626], [0.412, 0.887, 22.8], [5.659, 3.381, 24.564], [1.869, 7.895, 17.176], [9.163, 2.006, 23.093], [5.71, 0.645, 19.349], [9.624, 10.261, 20.503], [2.16, 0.574, 24.621], [2.221, 0.994, 19.205], [3.95, 10.016, 18.872], [5.664, 8.634, 24.572], [5.664, 7.258, 23.102], [5.727, 0.568, 17.094], [2.107, 7.504, 20.949], [3.913, 9.922, 24.197], [5.842, 2.151, 20.902], [0.414, 9.924, 24.196], [5.923, 4.696, 16.028], [3.912, 0.888, 22.806], [9.163, 5.821, 24.623], [5.658, 5.82, 24.626], [7.416, 8.666, 22.621], [9.143, 6.535, 18.595], [0.412, 6.14, 22.804], [7.539, 3.265, 20.09], [5.476, 7.359, 21.038], [2.161, 5.82, 24.619], [3.912, 6.141, 22.803], [2.159, 3.381, 24.558], [7.412, 6.142, 22.81], [2.507, 0.644, 17.103], [3.906, 3.41, 22.608], [0.41, 4.67, 24.188], [8.42, 10.213, 16.57], [0.412, 8.661, 22.618], [5.778, 4.392, 19.574], [0.685, 3.962, 20.583], [3.908, 4.671, 24.19], [5.661, 2.006, 23.097], [9.327, 2.937, 20.847], [2.077, 2.255, 20.867], [7.414, 9.924, 24.202], [10.841, 0.842, 18.1], [2.161, 2.006, 23.09], [7.154, 8.316, 20.535], [2.166, 8.632, 24.567], [9.161, 3.382, 24.562], [0.407, 3.412, 22.605], [4.158, 3.527, 20.401], [3.626, 8.829, 17.186], [9.034, -0.028, 18.681], [3.614, 5.028, 17.389], [7.41, 3.415, 22.611], [7.412, 0.891, 22.812], [9.164, 8.633, 24.575], [7.292, 6.696, 19.307], [0.816, 3.346, 18.647], [7.41, 4.671, 24.195], [7.164, 3.921, 14.668], [3.838, 8.59, 20.481], [9.083, 7.553, 21.002], [9.167, 0.575, 24.623], [10.827, 8.622, 20.547], [1.955, 9.914, 20.316], [2.621, 4.754, 20.238], [10.663, 5.762, 19.838], [5.172, 7.737, 16.554], [3.921, 8.664, 22.616], [5.547, 9.863, 20.824], [9.164, 7.26, 23.103], [6.958, 0.381, 15.825], [8.632, 5.17, 15.095], [3.776, 1.934, 12.351], [0.615, 0.28, 15.13], [3.587, 6.097, 14.479], [5.645, 5.997, 17.849], [10.116, 2.775, 16.494], [1.083, 8.555, 15.281], [7.199, 9.586, 18.973], [2.161, 2.736, 15.548], [7.99, 6.868, 16.923], [9.908, 8.45, 18.637], [1.085, 1.518, 16.291], [8.518, 8.115, 12.904], [3.882, 4.22, 15.476], [9.965, 4.601, 12.446], [5.003, 7.916, 14.494], [7.107, 7.187, 14.316], [6.268, 9.818, 14.595], [1.364, 7.406, 13.585], [2.13, 6.038, 18.476], [3.923, 7.391, 18.818], [4.018, 2.035, 19.081]]}, "run_times": ["melt and quench of 2 cells with the learned potential PET-MAD, 64 runs (167 atoms): 3,317 to 6,830 s each on 4 vCPUs (AMD EPYC).", "r²SCAN relaxation, 128 runs (167 atoms): 148 to 882 s each on 16 vCPUs (AMD EPYC, Intel Xeon).", "HSE06 single point, 4 runs (167 atoms): 535 to 853 s each on 16 vCPUs (AMD EPYC, Intel Xeon)."]}